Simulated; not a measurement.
{"formula": "K3PuSb2Se6", "space_group": "C2/m", "property": "effective masses", "method": {"name": "r²SCAN+rVV10 without spin–orbit coupling or phonons, as the bare bands' conductivity masses, averaged over each edge's carriers at 300 K", "program": "The DFT code and BoltzTraP2 26.3.1"}, "notes": ["A carrier's mass is the harmonic mean over directions.", "The distance to the next band is the least at one k-point, among the states within 0.1 eV of the edge.", "The masses are averaged over magnetic domains.", "The moments are held in their order, which a real crystal may have lost at 300 K. Another order, even of nearly the same energy, can halve or double a heavy mass.", "Values are capped at 50 mₑ. A heavier mass is only rough, and the interpolation's noise can make it far too light.", "In reality an actinide's 5f bands are much changed by spin–orbit coupling and by correlation, which are left out, so the figures for any edge that is made of them are only a rough guide.", "The remaining notes are on the crystal's structure and ground state.", "A partly filled 5f shell has several states in r²SCAN, and a calculation can end in one that is up to 0.1 eV per atom above the lowest, with another gap and another ranking of the magnetic orders.", "r²SCAN puts the filled 5f levels of plutonium too high and the empty ones too low, so the real gap may be much wider than r²SCAN's.", "With spin–orbit coupling a gap in r²SCAN+rVV10 is usually too narrow, so it needn't be nearer the real one than the gap without.", "r²SCAN+rVV10 can choose the wrong magnetic order, or give one to a crystal that really has none."], "caution": "Some of these results are doubtful; see the notes after them.", "structure": {"cell": {"a": 7.335, "b": 12.691, "c": 7.941, "beta": 108.02}, "sites": [["K", "2a", 0, 0, 0], ["K", "4g", 0, 0.3326, 0], ["Pu", "2d", 0, 0.5, 0.5], ["Sb", "4h", 0, 0.1668, 0.5], ["Se", "4i", 0.2325, 0, 0.7113], ["Se", "8j", 0.2384, 0.3316, 0.709]], "relaxed_in": "r²SCAN+rVV10", "starting_structure": "a calculated one from the Alexandria database"}, "values": {"electron_mass_mₑ": "over 50", "electron_masses_by_direction_mₑ": {"at 6° from the normal to the bc plane": "over 50", "along b": "over 50", "at 6° from c": "over 50"}, "electron_density_of_states_mass_mₑ": 19, "effective_density_of_conduction_states_at_300_K_per_cm3": 2.1e+21, "distance_to_the_next_conduction_band_of_its_spin_eV": 0.0, "hole_mass_mₑ": "over 50", "hole_masses_by_direction_mₑ": {"along b": "over 50", "along a": "over 50", "normal to the ab plane": "over 50"}, "hole_density_of_states_mass_mₑ": 21, "effective_density_of_valence_states_at_300_K_per_cm3": 2.4e+21, "distance_to_the_next_valence_band_of_its_spin_eV": 0.12}, "ground_state": {"method": "r²SCAN+rVV10", "program": "dft", "energy_above_hull_meV_per_atom": 15, "magnetic_order": "antiferromagnetic", "kind_of_order_is_decided_in_this_method": false}, "notes_on_the_results": {"notes": ["Electrons: 52 mₑ at 6° from the normal to the bc plane, 57 along b and 120 at 6° from c, with a harmonic mean of 66. Their density-of-states mass, with all bands and valleys, is 19.4 mₑ. At the edge's own wavevector, the next band of its spin lies 0.02 eV higher. Among the states within 0.1 eV of the edge, that vertical distance falls to zero.", "Holes: 650 mₑ along b, 970 along a and 15000 normal to the ab plane, with a harmonic mean of 1100. Their density-of-states mass, with all bands and valleys, is 20.7 mₑ. At the edge's own wavevector, the next band of its spin lies 0.14 eV lower. Among the states within 0.1 eV of the edge, that vertical distance falls to about 0.12 eV.", "The gap of these bands, 1.05 eV, is well under HSE06's, 2.04, so their edges may be other states than the real ones, or have other shapes.", "The magnetic cell is twice as large as the crystal's primitive cell. That folds the bands, so the next band can be the same one, brought from another wavevector.", "The remaining notes are on the crystal's structure and ground state.", "The ground state's moments on plutonium are the spins alone, without the orbital moments that spin–orbit coupling brings. The real moments on plutonium, and their order, may be quite different, or they may vanish.", "The magnetic order is undecided, since the lowest states are too close to rank with confidence.", "The ground state's band edges weren't searched for again with spin–orbit coupling, so its gap with that may be too wide."], "on_the_method": {"known_error": "We have no test on magnets or on bands as narrow as its electrons' and holes', whose masses depend strongly on the functional, and whose real carriers often hop as small polarons."}}, "run_times": {"this_property": ["r²SCAN+rVV10 single point with band energies, with its SCF unconverged, 5 runs (24 atoms, 72 k-points, spin-polarised): from 6.2 min (bands at 46 k-points) to 25 min (bands at 170 k-points) on 16 vCPUs, summing to 90 min.", "r²SCAN+rVV10 single point with band energies, 5 runs (24 atoms, 72 k-points, spin-polarised): from 7.8 min (bands at 46 k-points) to 17 min (bands at 320 k-points) on 32 vCPUs (Intel Xeon), summing to 58 min.", "BoltzTraP2, band interpolation and Boltzmann transport (24 atoms, 16 bands, 197 irreducible k-points): 4 s on 4 vCPUs (Intel Xeon).", "Together these used 55 vCPU-hours."]}}